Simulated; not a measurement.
{"formula": "Sc9In3O2", "space_group": "P-3m1", "property": "phonon-limited electrical resistivity", "method": {"name": "An attempt at harmonic phonons and their coupling to each spin's electrons by linear response in PBEsol, without spin–orbit coupling", "program": "dft", "known_error": "It leaves out magnons and disorder of the spins, and in our tests it gave 0.24 to 0.79 times the measured resistivities of seven magnets that are ordered at 300 K, and Fe's current a polarisation of 21%, against 77% measured in a film (arXiv:2412.20531)."}, "notes": ["It's in PBEsol since we don't run r²SCAN's linear response on magnets.", "The remaining notes are on the crystal's structure and ground state.", "r²SCAN can give a metal moments that are too large, or that the real one lacks, and can choose the wrong order."], "values": {"resistivity_300K_microohm_cm": null}, "structure": {"cell": {"a": 6.321, "c": 7.745}, "sites": [["Sc", "3e", 0.5, 0, 0], ["Sc", "6i", 0.1665, 0.8335, 0.3329], ["In", "1a", 0, 0, 0], ["In", "2d", "1/3", "2/3", 0.6663], ["O", "2d", "1/3", "2/3", 0.1608]], "relaxed_in": "r²SCAN", "starting_structure": "a calculated one from the Alexandria database"}, "ground_state": {"method": "r²SCAN", "program": "dft", "energy_above_hull_meV_per_atom": 9, "magnetic_order": "ferromagnetic"}, "notes_on_the_results": {"notes": ["No value is given. PBEsol loses its moments, so the response would be of another state than the ground state's. Either state may be the real one."]}, "run_times": {"this_property": ["PBEsol single point, 2 runs (14 atoms): 12 s (36 k-points, spin-polarised) and 28 s (448 k-points) on 4 vCPUs (Intel Xeon).", "PBEsol single point (14 atoms, 448 k-points, spin-polarised): 12 s on 16 vCPUs (AMD EPYC).", "PBEsol relaxation (14 atoms, 144 k-points, 5 steps): 10 s on 16 vCPUs (Intel Xeon).", "Together these used 8.5 vCPU-minutes."]}}